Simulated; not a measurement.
{"formula": "InSbS", "space_group": "C2/m", "property": "large polarons", "method": {"name": "r²SCAN+rVV10, by Fröhlich's model and Feynman's solution of it, from the band masses, the Born charges and the vibrations at Γ, with the response to a field in r²SCAN", "program": "dft", "known_error": "In our tests on six simple semiconductors and halides, the electrons' coupling lay within 20% of the value that follows from measurements in five (listed by Devreese, arXiv:cond-mat/0004497) and was half of it in CuCl (whose measured phonon we took from memory), and holes, edges of d or f bands and compounds of Pb, Bi or Po weren't tested."}, "notes": ["Spin–orbit coupling is left out. Where an edge is made of the levels of In or Sb, other than s levels, it can change that carrier's mass severalfold, and the other values change with the mass.", "Masses are in electron masses, at the polar phonons' energy from each band edge, and α is the Fröhlich coupling. The model leaves out short-range forces, which can trap a carrier whatever its α.", "Here k is in the reciprocal vectors of the cell that is given.", "The remaining notes are on the crystal's structure and ground state.", "Without spin–orbit coupling, a narrow gap in r²SCAN+rVV10 of a compound of Sb, Te, Hg or Tl can be too wide as well as too narrow."], "caution": "Some of these results are doubtful; see the notes after them.", "values": {"electron_frohlich_coupling": 0.292, "electron_polaron_binding_meV": 9.3, "electron_polaron_mass_m_e": 0.21, "hole_frohlich_coupling": 0.644, "hole_polaron_binding_meV": 21, "hole_polaron_mass_m_e": 0.75, "mean_longitudinal_polar_phonon_meV": 32}, "structure": {"cell": {"a": 12.235, "b": 3.984, "c": 7.87, "beta": 112.81}, "sites": [["In", "4i", 0.176, 0, 0.1063], ["Sb", "4i", 0.1584, 0, 0.448], ["S", "4i", 0.3891, 0, 0.1122]], "relaxed_in": "r²SCAN+rVV10", "starting_structure": "a calculated one from the Alexandria database"}, "ground_state": {"method": "r²SCAN+rVV10", "program": "dft", "energy_above_hull_meV_per_atom": 57, "magnetic_order": "none"}, "notes_on_the_results": {"notes": ["ε∞ is 8.23 and ε₀ is 11.1, and 1/ε∞ − 1/ε₀, as a mean over directions, is 0.0311. The longitudinal polar modes that screen most lie at about 33 meV.", "Electrons, at a point near k = (0.5, 0, 0.17): the conductivity mass is 0.20, and α uses ⟨√m⟩² = 0.20. Summed over the polar modes, α is 0.29, and with a mean phonon of 32 meV the length √(ħ/2mω) is 24.6 Å. The polaron is bound by 9.3 meV, and its mass is 0.21.", "Holes, at the zone-boundary point k = (1, 0, −0.5): the conductivity mass is 0.62, and α uses ⟨√m⟩² = 0.98. Summed over the polar modes, α is 0.64, and with a mean phonon of 32 meV the length √(ħ/2mω) is 11.1 Å. The polaron is bound by 20.8 meV, and its mass is 0.75. With the band's anisotropy, the coupling is taken to add to the polaron's mass as α = 1.02 would in a round band. By direction and band, the masses run from about 0.22 to 3.5 or more, so one mass stands for them only roughly.", "With so narrow a calculated gap, ε∞ and a light band's mass can be far off, and the polarons' values with them.", "The remaining notes are on the crystal's structure and ground state.", "The crystal lies 57 meV per atom above another structure of this formula, one from our own calculations in space group Pnma."]}, "run_times": {"this_property": ["r²SCAN+rVV10 finite-difference Γ-point phonons with their ground state (6 atoms, 108 k-points): 28 s on 16 vCPUs (AMD EPYC).", "r²SCAN DFPT permittivity and Born charges with their ground state (6 atoms, 108 k-points, further k-points of its own for the field's response): 33 s on 16 vCPUs (AMD EPYC).", "r²SCAN+rVV10 single point with band energies (6 atoms, 60 k-points, bands at 197 k-points): 6 s on 16 vCPUs (AMD EPYC).", "r²SCAN+rVV10 single point with band energies, 2 runs (6 atoms, 60 k-points): 6 s (bands at 1 k-point) and 13 s (bands at 105 k-points) on 4 vCPUs (AMD EPYC).", "Together these used 19 vCPU-minutes."]}}